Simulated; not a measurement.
{"formula": "TiTa6Ru2", "space_group": "C2/m", "property": "plasma frequency and Fermi velocity", "method": {"name": "r²SCAN", "program": "The DFT code and BoltzTraP2 26.3.1", "known_error": "In our tests on 28 metals, its plasma frequencies missed the measured ones by 13% in the median and were mostly too high, most of all in the magnets Fe and FeSn, at 1.7 and 2.6 times the measured."}, "notes": ["BoltzTraP2 interpolated the bands from 3032 irreducible k-points. The sums over the Fermi surface are at 300 K, without spin–orbit coupling. The plasma frequency is Drude's, unscreened. All electrons are taken to have one mean free path λ, which isn't calculated. Correlations that make electrons heavier are left out."], "values": {"plasma_frequency_eV": 4.83, "rms_fermi_velocity_1e5_m_per_s": 4.97, "resistivity_times_mean_free_path_1e-16_ohm_m2": 11.2, "lowest_plasma_frequency_eV": 4.03, "highest_plasma_frequency_eV": 5.87, "resistivity_times_mean_free_path_along_best_axis_1e-16_ohm_m2": 7.39, "resistivity_times_mean_free_path_along_worst_axis_1e-16_ohm_m2": 15.4}, "structure": {"cell": {"a": 10.32, "b": 3.181, "c": 9.733, "beta": 109.72}, "sites": [["Ti", "2a", 0, 0, 0], ["Ta", "4i", 0.0034, 0, 0.3286], ["Ta", "4i", 0.3266, 0, 0.1116], ["Ta", "4i", 0.3297, 0, 0.4372], ["Ru", "4i", 0.3376, 0, 0.7824]], "relaxed_in": "r²SCAN", "starting_structure": "a calculated one from the Alexandria database"}, "ground_state": {"method": "r²SCAN", "program": "dft", "energy_above_hull_meV_per_atom": 41, "magnetic_order": "none"}, "notes_on_the_results": {"notes": ["The plasma frequency is 5.87 eV along b, 4.38 at 9° from [101] and 4.03 at 5° from [10−1], with a root mean square of 4.83. On their own k-mesh, these sums have 0.60 states per eV and atom at the Fermi level.", "The resistivity times λ is 7.39 × 10⁻¹⁶ Ω m² along b, 14.7 at 10° from [101] and 15.4 at 14° from [10−1], with a harmonic mean of 11.2."]}, "run_times": {"this_property": ["r²SCAN single point with band energies, 9 runs (9 atoms, 288 k-points): from 13 s (bands at 132 k-points) to 23 s (bands at 1,011 k-points) on 16 vCPUs (AMD EPYC), summing to 2.8 min.", "BoltzTraP2, band interpolation and Boltzmann transport, 4 runs (9 atoms, 8 bands): from 5 s (132 irreducible k-points) to 54 s (3,032 irreducible k-points) on 4 vCPUs (AMD EPYC), summing to 75 s.", "Together these used 50 vCPU-minutes."]}}